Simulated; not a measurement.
{"formula": "Tl3Sc3PaSe8", "space_group": "R-3m", "property": "a calculation that gave no result", "of": {"calculation": "an absorption spectrum", "settings": {"gap": "HSE06", "wavelength": 589, "thickness": 500}}, "method": {"name": "an absorption spectrum, for the crystal as relaxed in r²SCAN+rVV10", "program": "dft"}, "notes": ["The remaining notes are on the crystal's structure and ground state.", "Few compounds of Pa have been made, so a missing competing phase is likelier than usual.", "A partly filled 5f shell has several states in r²SCAN, and a calculation can end in one that is up to 0.1 eV per atom above the lowest, with another gap and another ranking of the magnetic orders.", "The ground state leaves out spin–orbit coupling, which may narrow its gap.", "The ground state's band edges weren't searched for again with spin–orbit coupling, so its gap with that may be too wide. The ground state's two gaps alone don't show whether spin–orbit coupling has inverted the bands.", "With spin–orbit coupling a gap in r²SCAN+rVV10 is usually too narrow, unless the bands are inverted, so it needn't be nearer the real one than the gap without.", "r²SCAN+rVV10 can choose the wrong magnetic order, or give one to a crystal that really has none."], "caution": "The crystal's structure or ground state is in some doubt; see the notes after the results.", "structure": {"cell": {"a": 7.941, "c": 23.009}, "sites": [["Tl", "9d", 0.5, 0, 0.5], ["Sc", "9e", 0.5, 0, 0], ["Pa", "3a", 0, 0, 0], ["Se", "6c", 0, 0, 0.2686], ["Se", "18h", 0.1595, 0.8405, 0.5994]], "relaxed_in": "r²SCAN+rVV10", "starting_structure": "a calculated one from the Alexandria database"}, "ground_state": {"method": "r²SCAN+rVV10", "program": "dft", "energy_above_hull_meV_per_atom": 21, "magnetic_order": "antiferromagnetic"}, "notes_on_the_results": {"notes": ["It was stopped before it finished.", "The remaining notes are on the crystal's structure and ground state.", "The ground state's moments on protactinium are the spins alone, without the orbital moments that spin–orbit coupling brings. The real moments on protactinium, and their order, may be quite different, or they may vanish.", "The spins lie 7.9 Å or more apart and hardly couple, so they would be paramagnetic at all but the lowest temperatures.", "In r²SCAN+rVV10, a gap as narrow as this crystal's is often half the real one, or less."]}, "run_times": {"this_calculation": ["r²SCAN+rVV10 single point with independent-particle optics, unfinished (30 atoms, 64 k-points, 202 empty bands, spin-polarised): 5.0 h on 16 vCPUs (Intel Xeon)."]}}